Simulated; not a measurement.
{"formula": "MgZn3Ga2", "space_group": "Immm", "property": "surface energy and work function", "of": {"face": "(1 0 0)", "termination": "MgZn3Ga2, with MgZn3Ga2 at 2.04 Å beneath it as cut"}, "method": {"name": "r²SCAN on a slab", "program": "dft", "known_error": "In our r²SCAN tests, work functions were 0.2 eV too low on average and up to 0.7 (37 faces of 16 crystals), and five elements' mean surface energies within 21% of measurement; compounds' are untested."}, "notes": ["The surface stress is rough: in our test on one face of a metal, it went from 0.8 to 1.9 N/m with the mesh and the thickness.", "The cut breaks 12.1 Mg–Ga (2.90 to 3.02 Å), 12.1 Zn–Ga (2.52 to 2.69 Å), 12.1 Zn–Zn (2.66 to 3.11 Å) and 8.1 Mg–Zn (3.08 Å) bonds per nm², for the two new faces together.", "The slab is bare and stoichiometric. A learned potential (PET-OMat) chose its cut and starting positions, from which r²SCAN relaxed it. A reconstruction may have been missed, and no other thickness was tried."], "values": {"surface_energy_J_per_m2": 0.92, "work_function_eV": 4.43, "tensile_surface_stress_averaged_over_directions_N_per_m": 1.6, "outer_atoms_move_out_from_slab_middle_A": {"Mg": 0.0, "Zn": -0.03, "Ga": {"least": 0.09, "greatest": 0.33}}}, "structure": {"cell": {"a": 4.077, "b": 7.953, "c": 12.464}, "sites": [["Mg", "4i", 0, 0, 0.1323], ["Zn", "4g", 0, 0.3427, 0], ["Zn", "8l", 0, 0.2208, 0.3158], ["Ga", "4h", 0, 0.3431, 0.5], ["Ga", "4j", 0.5, 0, 0.3111]], "relaxed_in": "r²SCAN", "starting_structure": "a calculated one from the Alexandria database", "slab": {"atoms": 72, "thickness_A": 12.2, "surface_cell": {"a": 7.95, "b": 12.46, "gamma": 90.0}}}, "ground_state": {"method": "r²SCAN", "program": "dft", "energy_above_hull_meV_per_atom": 36, "magnetic_order": "none"}, "run_times": {"this_property": ["The learned potential PET-OMat, first guess at the structure, which DFT may not use (12 atoms): 11 s on 4 vCPUs (Intel Xeon).", "The learned potential PET-OMat, screening and relaxations of candidate slabs, 3 runs (at most 112 atoms): from 33 s (1 face) to 7.0 min (13 faces) on 16 vCPUs (AMD EPYC), summing to 8.4 min.", "r²SCAN relaxation in a fixed cell, 3 runs (cell with vacuum): from 55 s (24 atoms, 45 k-points, 6 steps) to 3.4 min (48 atoms, 20 k-points, 7 steps) on 16 vCPUs (Intel Xeon), summing to 6.0 min.", "r²SCAN single point, 5 runs: from 36 s (12 atoms, 1,120 k-points) to 78 s (72 atoms, 35 k-points, cell with vacuum) on 16 vCPUs, summing to 4.9 min.", "r²SCAN single point (12 atoms, 1,152 k-points): 92 s on 4 vCPUs (AMD EPYC 9R45).", "Together these used 5.3 vCPU-hours.", "These runs were for 3 cuts of its faces together."]}}